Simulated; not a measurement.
{"formula": "Rb2PuCl6", "space_group": "P6_3mc", "property": "a calculation that gave no result", "of": {"calculation": "the Raman spectrum"}, "method": {"name": "the Raman spectrum, for the crystal as relaxed in r²SCAN+rVV10", "program": "dft"}, "notes": ["The remaining notes are on the crystal's structure and ground state.", "A partly filled 5f shell has several states in r²SCAN, and a calculation can end in one that is up to 0.1 eV per atom above the lowest, with another gap and another ranking of the magnetic orders.", "r²SCAN puts the filled 5f levels of plutonium too high and the empty ones too low, so the real gap may be much wider than r²SCAN's, as it was by 1.5 to 2 eV in our tests of three dioxides.", "r²SCAN+rVV10 can choose the wrong magnetic order, or give one to a crystal that really has none."], "caution": "The crystal's structure or ground state is in some doubt; see the notes after the results.", "structure": {"cell": {"a": 7.292, "c": 11.59}, "sites": [["Rb", "2a", 0, 0, 0], ["Rb", "2b", "1/3", "2/3", 0.2487], ["Pu", "2b", "1/3", "2/3", 0.8659], ["Cl", "6c", 0.1592, 0.8408, 0.748], ["Cl", "6c", 0.5001, 0.4999, 0.9958]], "relaxed_in": "r²SCAN+rVV10", "starting_structure": "a calculated one from the Materials Project"}, "ground_state": {"method": "r²SCAN+rVV10", "program": "dft", "energy_above_hull_meV_per_atom": 0, "magnetic_order": "ferromagnetic", "kind_of_order_is_decided_in_this_method": false}, "notes_on_the_results": {"notes": ["The electrons, or their response, did not reach self-consistency.", "The remaining notes are on the crystal's structure and ground state.", "The ground state's moments on plutonium are the spins alone, without the orbital moments that spin–orbit coupling brings. The real moments on plutonium, and their order, may be quite different, or they may vanish.", "The magnetic order is undecided, since the lowest states are too close to rank with confidence.", "A distortion to a lower symmetry strains the crystal by up to 0.7% and shifts atoms by up to 0.02 Å, which is averaged out in the structure that is given."]}, "run_times": {"this_calculation": ["r²SCAN+rVV10 finite-difference Γ-point phonons with their ground state, with its SCF unconverged, 2 runs (18 atoms, 48 k-points, spin-polarised): 11 to 49 min each on 16 vCPUs (Intel Xeon)."]}}